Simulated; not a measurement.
{"formula": "Th2In", "space_group": "I4/mcm", "property": "electric field gradients and quadrupole couplings", "method": {"name": "r²SCAN", "program": "dft", "known_error": "In our tests on 74 crystals, 83 quadrupole couplings of various elements lay typically 10% from the measured ones, and within 25% four times in five, though small ones can be far off."}, "notes": ["The gradients are for atoms at rest. Vzz is the tensor's principal value of largest size. A coupling is the size of eQVzz/h, for the isotope's tabulated quadrupole moment Q (Stone, IAEA, INDC(NDS)-0833, 2021).", "Spin–orbit coupling is left out, which can move the gradients at and beside Th and In. In our tests it moved some heavy elements' by next to nothing, and Bi's in Bi₂Se₃ by over half.", "We haven't compared a gradient at Th with measurement, so the known error doesn't cover it."], "caution": "Some of these results are doubtful; see the notes after them.", "values": {"sites": {"Th": {"Vzz_1e21_V_per_m2": -37.2, "asymmetry": 0.38, "isotope": "229Th", "quadrupole_coupling_size_MHz": 2794, "highest_NQR_line_MHz": 816}, "In": {"Vzz_1e21_V_per_m2": 11.1, "asymmetry": 0.0, "Vzz_axis": "along c (towards a neighbouring In)", "isotope": "115In", "quadrupole_coupling_size_MHz": 206, "highest_NQR_line_MHz": 34.4}}}, "structure": {"cell": {"a": 7.84, "c": 6.021}, "sites": [["Th", "8h", 0.1523, 0.6523, 0], ["In", "4a", 0, 0, 0.25]], "relaxed_in": "r²SCAN", "starting_structure": "a calculated one from the Materials Project"}, "ground_state": {"method": "r²SCAN", "program": "dft", "energy_above_hull_meV_per_atom": 8, "magnetic_order": "none"}, "notes_on_the_results": {"notes": ["By Löwdin's projections, In's p orbital along the axis of Vzz holds 0.68 electrons, and the two across it 0.82 each on average. These counts move charge from anions to cations, so they compare only between sites with like neighbours, and to about 0.03 electron. In our tests an imbalance of under 0.2 electron followed the gradient poorly.", "At Th, a coarser mesh of k-points may change the gradient by up to a quarter, or by 0.04 × 10²¹ V/m² where it is small.", "The remaining notes are on the crystal's structure and ground state.", "Learned potentials relaxed some other structures of this formula and put them higher, and DFT didn't calculate them, so one may still be lower."]}, "run_times": {"this_property": ["r²SCAN single point with electric field gradients (6 atoms, 14×14×14 k-mesh): 11 s on 16 vCPUs (AMD EPYC).", "r²SCAN single point with electric field gradients (6 atoms, 11×11×11 k-mesh): 20 s on 4 vCPUs (AMD EPYC).", "r²SCAN single point (6 atoms, 8×8×8 k-mesh): 20 s on 4 vCPUs (AMD EPYC).", "Together these used 5.6 vCPU-minutes."]}}